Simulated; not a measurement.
{"formula": "BaSc4Al5", "space_group": "P4/mmm", "property": "relaxed structure and formation energy", "method": {"name": "r²SCAN", "program": "dft", "known_error": "On alloys and other crystals with few anions or none in our tests, it missed measured formation enthalpies by 0.05 eV per atom and volumes by 1.5% on average. Its competing phases and elements may have used any of our builds. Put on one zero, their energies agreed within 0.13 meV per atom in nine of ten, but about one magnetic run in fifty ended in another state."}, "notes": ["The hull is built from a list of measured and predicted phases of these elements, in the same method. Most of those were relaxed by a learned potential and then loosely by DFT, which in a few left the potential's cell as it was.", "In our tests the cohesive energies of 22 transition metals missed by 0.4 eV per atom on average, and a compound carries its elements' errors in proportion.", "The states at the Fermi level are averaged over about 0.1 eV.", "A label such as Sc1 counts that element's sites, in the structure's order.", "The formation energy is relative to bcc Ba, hcp Sc (ferromagnetic in r²SCAN, unlike the real metal; the moments lower that metal by about 40 meV per Sc atom) and fcc Al.", "Our list of phases has no other structure of this formula, so none was compared."], "caution": "Some of these results are doubtful; see the notes after them.", "structure": {"cell": {"a": 3.494, "c": 17.779}, "sites": [["Ba", "1a", 0, 0, 0], ["Sc", "2g", 0, 0, 0.2276], ["Sc", "2g", 0, 0, 0.4095], ["Al", "1d", 0.5, 0.5, 0.5], ["Al", "2h", 0.5, 0.5, 0.1424], ["Al", "2h", 0.5, 0.5, 0.3185]], "relaxed_in": "r²SCAN", "before_relaxation": {"source": "a guess, made by putting other elements into a known structure and scaling its cell", "space_group": "P4/mmm", "cell": {"a": 3.51, "c": 17.704}, "sites": [["Ba", "1a", 0, 0, 0], ["Sc", "2g", 0, 0, 0.2101], ["Sc", "2g", 0, 0, 0.4039], ["Al", "1d", 0.5, 0.5, 0.5], ["Al", "2h", 0.5, 0.5, 0.118], ["Al", "2h", 0.5, 0.5, 0.3082]]}}, "values": {"formation_energy_eV_per_atom": -0.364, "energy_above_hull_meV_per_atom": 82, "cohesive_energy_eV_per_atom": 3.98, "band_gap_eV": 0.0, "states_at_fermi_level_per_eV_per_atom": 0.54, "unenhanced_sommerfeld_coefficient_mJ_per_K2_per_mol_of_atoms": 1.28, "density_g_per_cm3": 3.46, "volume_Å3_per_atom": 21.71, "magnetic_order": "none", "dimensions_of_bonding": 3, "is_polar": false, "nearest_neighbours_Å": {"Sc–Al": 2.9, "Ba–Ba": 3.49}, "neighbours": {"Ba": "4 Ba at 3.49 Å and 8 Al at 3.54 Å", "Sc1": "8 Al (4 at 2.90 and 4 at 2.95 Å) and 5 Sc (1 at 3.23 and 4 at 3.49 Å)", "Sc2": "8 Al at 2.95 Å and 6 Sc (1 at 3.22, 1 at 3.23 and 4 at 3.49 Å)", "Al1": "8 Sc at 2.95 Å and 2 Al at 3.23 Å", "Al2": "4 Sc at 2.90 Å, 5 Al (1 at 3.13 and 4 at 3.49 Å) and 4 Ba at 3.54 Å", "Al3": "8 Sc at 2.95 Å and 2 Al at 3.13 and 3.23 Å"}, "lowest_mixture_of_other_formulas": [{"formula": "ScAl", "space_group": "Pbam", "share_of_atoms": 0.6, "formation_energy_eV_per_atom": -0.479, "structure_is_from": "OQMD"}, {"formula": "ScAl2", "space_group": "Fd-3m", "share_of_atoms": 0.3, "formation_energy_eV_per_atom": -0.53, "structure_is_from": "the Materials Project"}, {"formula": "Ba", "share_of_atoms": 0.1}], "energy_above_that_mixture_meV_per_atom": 82}, "notes_on_the_results": {"notes": ["DFT reaches this structure both by itself and after a learned potential has taken the relaxation's first steps. No distortion of lower symmetry was looked for, except any that an order of spins or orbitals brings, so the crystal may be unstable against one.", "The crystal's relaxation moved far from the starting structure.", "No lower state came from starting with parallel spins."]}, "run_times": {"relaxation_and_ground_state": ["The learned potential PET-MAD, first guess at the structure, which DFT may not use (10 atoms): 15 s on 4 vCPUs (AMD EPYC).", "r²SCAN single point, 6 runs (10 atoms): from 7 s (144 k-points, light settings) to 18 s (144 k-points, spin-polarised, light settings) on 4 vCPUs (AMD EPYC), summing to 84 s.", "r²SCAN relaxation (10 atoms, 196 k-points, 5 steps): 9 s on 16 vCPUs (AMD EPYC).", "r²SCAN relaxation (10 atoms, 64 k-points, 5 steps): 12 s on 4 vCPUs (AMD EPYC).", "r²SCAN single point with band energies (10 atoms, 256 k-points, bands at 130 k-points): 7 s on 16 vCPUs (AMD EPYC).", "Together these used 12 vCPU-minutes."]}}